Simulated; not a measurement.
{"formula": "Nb3Ge", "space_group": "P4_2/n", "property": "orbital make-up of the electronic states", "method": {"name": "r²SCAN, with Löwdin's projections of the states", "program": "our DFT code", "known_error": "In our tests on 61 crystals, our DFT code and VASP agreed within 0.05 eV on a centre and 1 point on a share nine times in ten, but another choice of orbitals often changes a share by 10 to 60% of itself, and typically moves a centre by 0.1 eV, or by 0.3 for an early metal's d and 0.7 for a metal's p."}, "notes": ["Our DFT code projects the states on free atoms' orbitals, made orthogonal by Löwdin's method, and our own script averages over energy, so counts and shares are approximate.", "A shell's centre is the mean energy of the middle 80% of its filled states, over all its element's atoms, and its marks are the means around their 10% and 90% points. Its count includes its share of the bonds, so a formally empty shell has one too.", "Energies are from the Fermi level, and states are counted down to −17 eV. A shell may have gaps between its marks, so its centre is a mean and needn't be a level. Weight in a distant band can pull a mark far out, and the centre too.", "Densities of states are of both spins, and are converged to about 5%, except beside narrow peaks and in dips. Those at the Fermi level are averaged over about 0.1 eV, so beside a steep edge they take in its tail.", "The rest of the states lies in shells that aren't named, such as most elements' outer s, or in no orbital, as between the atoms. Most metals' empty p shells aren't projected on, so their neighbours' counts and shares take in part of that weight."], "structure": {"origin_choice": 2, "cell": {"a": 10.312, "c": 5.264}, "sites": [["Nb", "8g", 0.037, 0.56, 0.2342], ["Nb", "8g", 0.1017, 0.2333, 0.0295], ["Nb", "8g", 0.1539, 0.666, 0.7134], ["Ge", "8g", 0.0454, 0.2223, 0.5337]], "relaxed_in": "r²SCAN", "starting_structure": "a calculated one from the Open Quantum Materials Database"}, "values": {"filled_shells": {"Nb 4d": {"electrons_per_atom": 4.2, "centre_eV": -2.01, "lower_mark_eV": -4.6, "upper_mark_eV": -0.5}, "Ge 4s": {"electrons_per_atom": 1.2, "centre_eV": -9.56, "lower_mark_eV": -10.2, "upper_mark_eV": -6.7}, "Ge 4p": {"electrons_per_atom": 2.9, "centre_eV": -3.49, "lower_mark_eV": -5.1, "upper_mark_eV": -1.5}}, "states_at_the_fermi_level_per_eV_per_atom": 0.6, "mean_states_per_eV_per_atom_in_ranges_from_the_fermi_level": {"−1.5 to 0 eV": 0.9, "−0.3 to 0 eV": 0.7, "0 to 0.3 eV": 0.59, "0 to 1.5 eV": 0.65}, "shares_at_the_fermi_level_percent": {"Nb 4d": 86, "Ge 4p": 4, "the rest": 9}, "states_at_the_fermi_level_per_eV_per_atom_of_its_element": {"Nb 4d": 0.69, "Ge 4s": 0.012, "Ge 4p": 0.1}}, "ground_state": {"method": "r²SCAN", "program": "our DFT code", "energy_above_hull_meV_per_atom": 7, "magnetic_order": "none"}, "notes_on_the_results": {"notes": ["Within 1.5 eV of the Fermi level the density of states, per eV and atom and averaged over about 0.1 eV, is highest (1.16) at the lower end of that range. Within 1.5 eV of the Fermi level it is lowest (0.51) at +0.70 eV."]}, "run_times": {"this_property": ["Our DFT code, r²SCAN single point with density of states (32 atoms, 112 k-points, 637-point k-mesh for the density of states): 2.1 min on 16 vCPUs (AMD EPYC)."]}}